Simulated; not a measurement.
{"material": "amorphous SiO₂/largely crystalline HfO₂ with an oxide layer of 50% Mg and 50% Sc, at 10.9×10¹⁴ cations/cm²", "family": "thinner and thicker dipole layers between amorphous silica and largely crystalline hafnia", "design": {"dopant": "Sc", "codopant": "Mg", "share": 50, "cations": 12}, "added_cations_1e14_per_cm2": {"Mg": 5.44, "Sc": 5.44}, "method": "Learned potentials made this structure. NEP89 quenched the two films, and PET-MAD relaxed them, and then, with every mass set to 25 u, melted the middle of the stack at 5000 K, held it at 3200 K for 4.5 ps, cooled it to 1400 K in 9 ps and then to 100 K, and relaxed it. r²SCAN at 500 eV (PAW, Γ point, dipole correction) then relaxed it for up to 12 steps, towards 0.12 eV/Å. Atoms tagged 0 stayed where the potentials put them, and those tagged 2 moved as one body. The undoped stacks' and crystalline oxides' values were calculated beforehand in the DFT code, with the same PAW files. A threshold shift is the vacuum step of a blank, which is the same stack with a layer of HfO₂, less this stack's. The blank's layer has as many cations as this one. What HSE06 adds to the blank is taken from a blank with eight. No cell was tested for whether bonds still join the silica to the hafnia.", "check_against_measurements": "At this dose the method failed its check. With La, Al and Y, mean shifts from the blank were 0.37 V off, where predicting no shift gives 0.29, though the three came out in the measured order. From the stack with no layer, which wasn't the check's zero, they were 0.20 V off. The measured values were interpolated or scaled from other doses, and the other elements and quantities are unchecked at this one. Measured with Mg alone, in other stacks: −0.2 V (Ritzenthaler et al., ICICDT 2015) and −0.5 V (Sato et al., VLSI Symposium 2008), both at unknown doses. Measured with Sc alone, in other stacks: −0.05 V for a whole film of its oxide, with fixed charge taken out (Adachi et al., ECS Transactions 11(4), 157, 2007).", "limits": "There is no silicon channel, gate metal or fixed charge, and the layer was put at the interface by hand. The potentials have no explicit long-range electrostatics. PET-MAD's energies favour large dipoles more than r²SCAN's do, so it probably exaggerates differences between layers. The slab's free faces can set its gap. The melt's height is fixed by an assumed volume for each oxide, which the added thickness mostly repeats.", "note": "This is one small glass. Its step scatters from glass to glass by 0.6 to 1.2 V, depending on the layer, so only the mean of many is a prediction. A state's shares are as the DFT code divides it among the atoms, and another division would give other shares.", "zero_of_the_shifts": "The blank only adds HfO₂ to HfO₂, which should shift nothing, yet its vacuum step lies 0.41 ± 0.05 V from that of the stack with no layer, for an unknown cause. So the zero of these shifts is unsure by about that much, and those from the blank were mostly more negative than the measured ones.", "threshold_shift_of_all_cells_V": {"mean": -0.558, "standard_error": 0.078, "cells": 127, "mean_from_the_stack_with_no_layer": -0.146}, "r2SCAN": {"vacuum_step_hafnia_less_silica_eV": -1.039, "slab_gap_eV": 4.213, "highest_filled_state_shares": {"Si": 0.0, "O": 0.95, "Hf": 0.05, "Mg": 0.0, "Sc": 0.0}, "lowest_empty_state_shares": {"Si": 0.02, "O": 0.3, "Hf": 0.06, "Mg": 0.01, "Sc": 0.6}, "threshold_shift_V": -1.523, "largest_force_left_eV_per_angstrom": 0.303, "dopants": {"Mg": {"effective_coordination_number": 4.3, "oxygen_bond_angstrom": 2.019, "share_of_its_oxygens_on_Si": 0.74, "share_of_its_oxygens_on_Hf": 0.26}, "Sc": {"effective_coordination_number": 5.24, "oxygen_bond_angstrom": 2.092, "share_of_its_oxygens_on_Si": 0.48, "share_of_its_oxygens_on_Hf": 0.55}}, "Si_O_Si_bridges": 36, "oxygens_on_one_Si": 25, "O_O_bonds": 0}, "structure_from_the_learned_potentials": {"cell_angstrom": [10.5, 10.5, 29.0], "elements": "Si O O O O O Si Si Si O O Si O O O O Si O Si O O Si Si O O O Si O O Si O O Si Si O Si O Si O O Si Si Si O O O O O Si O O O O O O O O O Si O O O Si O Si O Si O O O Si O Hf Hf Hf O O O O O O O O O O O O Hf Hf Hf O O Hf Hf Hf O Hf Hf O Hf Hf O O O O O Hf O O O Hf Hf O Hf O O O Hf O Hf O O O O O O O O Hf O O O O O O Hf Hf Hf O Hf O O O O Mg Sc Sc Mg O O Mg O Sc Sc O O O Mg O O Mg Mg O O O O O Sc Sc O O", "tags": "111000101110100101011000000101000111100011001001010100101011011010010101222211222112211111121122212121211122111121112212211112222212212122211122111111111111111111111111111", "positions_angstrom": [[10.041, 6.206, 10.946], [9.089, 5.328, 9.931], [2.888, 10.015, 10.882], [1.648, 9.165, 5.678], [3.771, 7.743, 5.3], [7.476, 1.032, 5.941], [9.421, 2.73, 13.804], [8.667, 5.42, 8.354], [5.446, 8.504, 13.565], [0.01, 0.4, 10.305], [6.85, 1.359, 10.138], [5.131, 8.196, 6.087], [6.265, 1.867, 13.381], [7.151, 5.95, 8.234], [3.136, 3.356, 7.244], [1.855, 7.492, 17.282], [9.757, 3.975, 6.332], [8.143, 5.233, 18.295], [4.71, 3.02, 7.216], [7.679, 6.954, 15.109], [1.962, 4.25, 9.468], [0.182, 9.459, 6.294], [2.316, 7.725, 5.996], [6.136, 0.165, 7.963], [9.752, 8.157, 5.957], [8.655, 4.036, 7.52], [6.038, 0.501, 6.404], [4.217, 8.54, 12.42], [9.465, 2.635, 5.527], [2.035, 4.366, 11.099], [4.958, 1.707, 6.278], [1.26, 6.576, 5.577], [10.224, 6.617, 6.142], [4.122, 8.99, 10.793], [3.294, 5.204, 11.642], [5.959, 2.715, 10.171], [5.923, 4.511, 19.394], [5.891, 5.716, 7.246], [1.317, 1.88, 8.545], [0.708, 3.971, 7.049], [6.688, 10.376, 9.452], [6.326, 6.096, 14.892], [0.189, 0.71, 8.704], [9.818, 6.382, 7.713], [4.038, 3.382, 13.905], [0.458, 9.828, 7.87], [9.933, 0.17, 5.578], [4.699, 2.406, 11.286], [9.016, 1.282, 6.295], [1.98, 2.906, 11.78], [6.062, 6.858, 6.071], [1.138, 0.542, 12.86], [9.345, 1.273, 7.915], [4.539, 5.926, 8.137], [3.71, 7.662, 9.976], [2.402, 7.455, 7.607], [0.174, 7.489, 10.324], [9.585, 5.311, 5.404], [10.257, 0.474, 12.019], [6.104, 5.277, 13.485], [4.741, 8.423, 7.658], [3.673, 1.025, 13.081], [9.609, 5.835, 18.829], [5.104, 2.772, 8.76], [4.784, 2.208, 12.934], [5.697, 9.625, 5.581], [1.774, 3.389, 8.114], [0.661, 5.147, 11.595], [5.662, 4.224, 6.646], [5.831, 5.22, 16.162], [3.788, 7.325, 8.414], [7.978, 9.49, 9.458], [4.261, 4.446, 23.26], [7.761, 9.698, 23.278], [6.01, 1.781, 22.163], [7.761, 0.666, 21.886], [2.372, 7.322, 19.942], [7.764, 10.157, 17.767], [6.012, 8.404, 23.647], [4.262, 3.193, 21.675], [7.764, 8.447, 21.693], [10.379, 9.666, 17.397], [9.546, 7.084, 20.027], [6.008, 5.593, 23.693], [6.007, 0.347, 23.699], [4.348, 2.099, 18.106], [7.323, 7.74, 17.799], [4.077, 8.692, 19.392], [6.042, 0.862, 18.305], [7.068, 0.755, 14.844], [6.148, 7.262, 20.055], [4.261, 0.665, 21.878], [2.596, 5.955, 18.386], [0.784, 3.391, 19.615], [4.26, 9.7, 23.275], [0.76, 0.667, 21.879], [0.76, 4.447, 23.265], [7.766, 3.551, 19.594], [4.263, 8.445, 21.692], [1.582, 7.643, 15.364], [7.759, 4.445, 23.264], [9.572, 4.533, 20.008], [2.51, 0.35, 23.696], [4.334, 7.104, 18.212], [6.014, 2.04, 20.03], [2.044, 6.006, 14.275], [2.512, 7.036, 22.172], [9.507, 3.154, 23.638], [9.471, 9.742, 19.753], [9.888, 7.175, 17.769], [4.224, 3.437, 19.612], [0.534, 8.521, 19.136], [9.514, 8.406, 23.649], [7.541, 8.694, 19.598], [9.537, 2.03, 20.06], [9.142, 6.474, 12.3], [7.761, 5.921, 21.88], [9.51, 1.784, 22.167], [4.276, 10.075, 17.734], [9.512, 7.037, 22.173], [2.512, 5.594, 23.693], [2.207, 9.749, 19.228], [7.816, 2.138, 18.155], [5.89, 9.832, 19.684], [2.535, 2.02, 19.979], [2.512, 3.154, 23.631], [0.756, 3.194, 21.681], [9.512, 0.349, 23.7], [2.511, 1.783, 22.162], [7.76, 3.194, 21.678], [3.648, 4.42, 17.586], [9.51, 5.594, 23.693], [0.762, 5.918, 21.879], [8.676, 1.919, 14.972], [0.761, 8.444, 21.691], [9.448, 0.808, 18.402], [0.76, 9.7, 23.274], [6.011, 7.036, 22.172], [6.009, 3.152, 23.632], [8.787, 8.437, 16.562], [0.694, 1.932, 18.089], [6.803, 8.308, 12.779], [4.262, 5.919, 21.874], [2.511, 8.406, 23.645], [2.934, 1.414, 11.034], [2.534, 0.965, 18.213], [6.181, 6.112, 18.143], [0.115, 5.162, 13.571], [5.466, 9.67, 10.306], [5.838, 1.436, 16.231], [3.981, 10.344, 15.743], [0.454, 3.184, 14.242], [2.097, 2.121, 13.987], [4.416, 3.094, 16.287], [5.441, 9.815, 14.513], [8.221, 9.616, 14.972], [9.409, 1.768, 12.45], [7.542, 4.875, 12.16], [6.7, 3.985, 10.693], [8.844, 4.163, 13.415], [2.656, 9.795, 12.923], [9.554, 8.982, 10.259], [2.55, 4.562, 19.924], [2.957, 1.669, 15.842], [9.525, 9.552, 12.204], [0.613, 5.125, 18.337], [5.016, 7.192, 14.507], [3.933, 5.474, 13.414], [8.636, 8.159, 13.481], [2.589, 9.208, 14.784], [10.173, 7.788, 14.958]]}, "structure_after_r2SCAN": {"cell_angstrom": [10.5, 10.5, 29.0], "elements": "Si O O O O O Si Si Si O O Si O O O O Si O Si O O Si Si O O O Si O O Si O O Si Si O Si O Si O O Si Si Si O O O O O Si O O O O O O O O O Si O O O Si O Si O Si O O O Si O Hf Hf Hf O O O O O O O O O O O O Hf Hf Hf O O Hf Hf Hf O Hf Hf O Hf Hf O O O O O Hf O O O Hf Hf O Hf O O O Hf O Hf O O O O O O O O Hf O O O O O O Hf Hf Hf O Hf O O O O Mg Sc Sc Mg O O Mg O Sc Sc O O O Mg O O Mg Mg O O O O O Sc Sc O O", "tags": "111000101110100101011000000101000111100011001001010100101011011010010101222211222112211111121122212121211122111121112212211112222212212122211122111111111111111111111111111", "positions_angstrom": [[9.981, 6.064, 10.941], [9.148, 5.184, 9.864], [2.812, 9.994, 10.737], [1.648, 9.165, 5.678], [3.771, 7.743, 5.3], [7.476, 1.032, 5.941], [9.259, 2.612, 13.83], [8.667, 5.42, 8.354], [5.323, 8.338, 13.421], [-0.048, 0.394, 10.271], [6.876, 1.306, 10.124], [5.131, 8.196, 6.087], [6.187, 1.663, 13.421], [7.151, 5.95, 8.234], [3.136, 3.356, 7.244], [1.407, 7.328, 17.152], [9.757, 3.975, 6.332], [7.722, 4.969, 18.003], [4.71, 3.02, 7.216], [7.473, 6.743, 14.914], [1.888, 4.253, 9.466], [0.182, 9.459, 6.294], [2.316, 7.725, 5.996], [6.136, 0.165, 7.963], [9.752, 8.157, 5.957], [8.655, 4.036, 7.52], [6.038, 0.501, 6.404], [4.078, 8.529, 12.337], [9.465, 2.635, 5.527], [1.926, 4.291, 11.103], [4.958, 1.707, 6.278], [1.26, 6.576, 5.577], [10.224, 6.617, 6.142], [4.071, 8.991, 10.734], [3.179, 5.131, 11.633], [5.972, 2.654, 10.16], [5.52, 4.235, 19.113], [5.891, 5.716, 7.246], [1.317, 1.88, 8.545], [0.708, 3.971, 7.049], [6.682, 10.33, 9.442], [6.12, 5.902, 14.712], [0.189, 0.71, 8.704], [9.818, 6.382, 7.713], [3.909, 3.197, 13.861], [0.458, 9.828, 7.87], [9.933, 0.17, 5.578], [4.72, 2.327, 11.284], [9.016, 1.282, 6.295], [1.916, 2.79, 11.69], [6.062, 6.858, 6.071], [0.972, 0.434, 12.804], [9.345, 1.273, 7.915], [4.539, 5.926, 8.137], [3.694, 7.631, 9.965], [2.402, 7.455, 7.607], [0.133, 7.386, 10.416], [9.585, 5.311, 5.404], [10.1, 0.416, 11.952], [5.913, 5.073, 13.334], [4.741, 8.423, 7.658], [3.574, 0.885, 12.989], [9.2, 5.553, 18.503], [5.104, 2.772, 8.76], [4.733, 2.036, 12.925], [5.697, 9.625, 5.581], [1.774, 3.389, 8.114], [0.559, 5.029, 11.667], [5.662, 4.224, 6.646], [5.528, 5.038, 15.94], [3.788, 7.325, 8.414], [7.94, 9.392, 9.391], [3.851, 4.12, 22.948], [7.351, 9.373, 22.967], [5.6, 1.456, 21.852], [7.351, 0.341, 21.574], [1.995, 7.043, 19.664], [7.383, 10.1, 16.944], [5.602, 8.078, 23.336], [3.852, 2.867, 21.364], [7.354, 8.122, 21.381], [10.063, 9.404, 17.033], [9.145, 6.805, 19.7], [5.598, 5.268, 23.381], [5.597, 0.022, 23.388], [3.949, 1.829, 17.867], [6.916, 7.576, 17.502], [3.656, 8.435, 19.079], [5.63, 0.617, 18.004], [6.984, 0.5, 14.915], [5.751, 6.929, 19.76], [3.851, 0.34, 21.566], [2.182, 5.676, 18.124], [0.365, 3.091, 19.304], [3.85, 9.374, 22.964], [0.35, 0.341, 21.567], [0.35, 4.122, 22.954], [7.352, 3.279, 19.305], [3.853, 8.12, 21.38], [1.347, 7.516, 15.207], [7.349, 4.12, 22.952], [9.165, 4.246, 19.697], [2.1, 0.024, 23.384], [3.919, 6.86, 17.908], [5.621, 1.756, 19.738], [1.966, 5.852, 14.331], [2.102, 6.71, 21.861], [9.097, 2.828, 23.327], [8.949, 9.459, 19.251], [9.455, 6.878, 17.421], [3.806, 3.176, 19.334], [0.152, 8.244, 18.766], [9.104, 8.081, 23.337], [7.16, 8.335, 19.357], [9.146, 1.707, 19.712], [8.931, 6.252, 12.176], [7.351, 5.596, 21.568], [9.1, 1.459, 21.856], [3.884, 9.83, 17.464], [9.102, 6.711, 21.862], [2.102, 5.269, 23.382], [1.801, 9.486, 18.927], [7.395, 1.89, 17.86], [5.581, 9.535, 19.315], [2.104, 1.745, 19.658], [2.102, 2.829, 23.319], [0.346, 2.868, 21.37], [9.102, 0.024, 23.388], [2.101, 1.457, 21.85], [7.35, 2.868, 21.367], [3.31, 4.189, 17.361], [9.1, 5.269, 23.382], [0.352, 5.593, 21.568], [8.595, 1.701, 14.995], [0.351, 8.119, 21.38], [9.062, 0.585, 17.956], [0.351, 9.375, 22.963], [5.601, 6.711, 21.86], [5.599, 2.826, 23.321], [8.413, 8.184, 16.248], [0.292, 1.679, 17.739], [6.62, 8.051, 12.565], [3.852, 5.593, 21.563], [2.101, 8.081, 23.334], [2.968, 1.383, 10.908], [2.145, 0.703, 17.86], [5.777, 5.864, 17.885], [-0.188, 5.178, 13.681], [5.428, 9.679, 10.293], [5.402, 1.234, 15.992], [3.802, 10.231, 15.471], [0.298, 3.102, 14.188], [1.9, 2.016, 13.814], [4.098, 2.861, 16.063], [5.384, 9.593, 14.428], [8.145, 9.387, 14.593], [9.258, 1.698, 12.432], [7.445, 4.766, 12.147], [6.726, 3.935, 10.616], [8.608, 4.04, 13.537], [2.479, 9.699, 12.784], [9.583, 8.904, 10.082], [2.12, 4.296, 19.646], [2.619, 1.463, 15.655], [9.395, 9.476, 12.015], [0.208, 4.85, 18.024], [4.854, 7.028, 14.338], [3.772, 5.303, 13.421], [8.499, 8.035, 13.158], [2.399, 9.044, 14.616], [10.006, 7.382, 14.572]]}, "run_times": ["melt and quench of 2 cells with the learned potential PET-MAD, 64 runs (171 atoms): 2,186 to 6,576 s each on 4 vCPUs (AMD EPYC, Intel Xeon).", "r²SCAN relaxation, 127 runs (171 atoms): 106 to 808 s each on 16 vCPUs (AMD EPYC, Intel Xeon).", "HSE06 single point, 4 runs (171 atoms): 643 to 748 s each on 16 vCPUs (AMD EPYC)."]}